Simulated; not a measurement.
{"formula": "BaY2NiO5", "space_group": "Immm", "property": "lattice thermal conductivity", "of": {"temperature_K": 600}, "method": {"name": "the phonons' Boltzmann equation with three-phonon, four-phonon and isotope scattering but none by spins, and wave-like tunnelling between branches, on forces from r²SCAN+U", "program": "The DFT code, phono3py 4.13 and FourPhonon 1.3, with our own scripts for the force constants", "known_error": "In our tests near 300 K, some in PBEsol, crystals that were too anharmonic for this method or had imaginary modes came out at 0.3 to 4 times the measured value."}, "notes": ["Wavevectors q are in the reciprocal axes of the conventional cell.", "The remaining notes are on the crystal's structure and ground state.", "A real form can lie above another if it is made at high pressure or temperature. DFT can also misrank two forms, as r²SCAN puts rutile above anatase, and hcp Co above bcc.", "In our tests on oxides of divalent Mn or Ni, the gap in r²SCAN with a U was mostly too narrow, by up to 1.8 eV.", "r²SCAN+U can choose the wrong magnetic order, or give one to a crystal that really has none."], "caution": "Some of these results are doubtful; see the notes after them.", "structure": {"cell": {"a": 3.772, "b": 5.761, "c": 11.346}, "sites": [["Ba", "2a", 0, 0, 0], ["Y", "4j", 0.5, 0, 0.297], ["Ni", "2c", 0.5, 0.5, 0], ["O", "2d", 0.5, 0, 0.5], ["O", "8l", 0, 0.2404, 0.3508]], "relaxed_in": "r²SCAN+U (U = 2.4 eV on Ni)", "starting_structure": "a measured one from the Crystallography Open Database"}, "values": {"conductivity_W_per_m_K": null}, "ground_state": {"method": "r²SCAN+U", "program": "dft", "energy_above_hull_meV_per_atom": 9, "magnetic_order": "antiferromagnetic"}, "notes_on_the_results": {"notes": ["The conductivity isn't settled, since at 600 K the calculated widths of its phonons are on average 10.4% of their frequencies, and we trust this perturbation theory only up to 8%. The fitted force constants give no imaginary phonon.", "The solution itself came to 1.93 W/(m K), as a mean over directions. That and the figures below may be far off, and count as no values. In our tests, crystals that were too anharmonic mostly came out at 0.4 to 0.9 times their measured conductivities, but CuI at 4 times. The force constants were fitted to the forces in 66 randomly displaced supercells, with Born charges found by perturbation theory with PBEsol+U, on the crystal as relaxed in that, with a U of 6.2 eV on Ni.", "By direction, the solution came to 2.20 W/(m K) along a, 1.94 along b and 1.65 along c.", "The forces are those of the antiferromagnetic state that was calculated, at 0 K. Its spins then have less symmetry than the crystal, so the fit averages the force constants over their domains, and misses the harmonic forces by 0.5%. Heat that the spins carry is left out, and so is their scattering of phonons. That scattering would lower the lattice's part, above all where the spins are disordered. In our test at 300 K, MnF₂, MnO and MnTe, and NiO and Fe₂O₃ with a U, came out at 0.7 to 1.4 times their measured conductivities, but Cr₂O₃ at 3.4 times.", "The heat capacity is 2.88 MJ/(m³ K). In displacements as large as classical thermal motion's, the cubic forces are 20% of the harmonic ones. The strongest bonds set that figure, which says little of a loosely held atom. Over all the modes, most of which carry little heat, the phonons' widths are on average 10.4% of their frequencies. Four-phonon collisions make 20% of the scattering of those that carry the heat.", "Half of the heat is carried by phonons below 74 cm⁻¹, and nine tenths below 317, in a spectrum that reaches 794 and whose widest gap runs from 612 to 751. Half is carried by free paths of over 2.9 nm, in modes that hold 2.2% of the heat capacity. Half is carried by phonons that are faster than 2.7 km/s, and half by those that live longer than 1.4 ps. These medians follow whichever modes still carry the heat, so more scattering can raise them.", "By frequency, in steps of 50 cm⁻¹ from zero, the shares of the heat are 31, 30, 9, 7, 6, 6, 3, 2 and 2%, with 4% above 450. By branch, counted from the lowest at each wavevector, the first 6 carry 19, 20, 17, 5, 2 and 2%, and the other 21 together 33%.", "These are the 8 modes with the largest shares of the heat on this mesh of 1,170 wavevectors, each with its number of equivalent wavevectors, its frequency, speed and lifetime, and their joint share: branch 3 at q = (0, 0, 1/5), ×2, 37 cm⁻¹, 6.2 km/s, 12 ps, 3.4%; branch 3 at q = (0, 1/9, 0), ×2, 43 cm⁻¹, 6.5 km/s, 8.7 ps, 3.1%; branch 3 at q = (0, 1/9, 1/5), ×4, 52 cm⁻¹, 5.8 km/s, 4.2 ps, 2.0%; branch 2 at q = (1/13, 0, 0), ×2, 27 cm⁻¹, 3.9 km/s, 14 ps, 1.9%; branch 2 at q = (0, 1/9, 1/5), ×4, 33 cm⁻¹, 3.6 km/s, 8.2 ps, 1.5%; branch 1 at q = (1/13, 1/9, 1/5), ×8, 36 cm⁻¹, 3.1 km/s, 6.0 ps, 1.5%; branch 2 at q = (1/13, 1/9, 1/5), ×8, 43 cm⁻¹, 3.4 km/s, 4.9 ps, 1.5%; branch 1 at q = (0, 1/9, 0), ×2, 17 cm⁻¹, 2.5 km/s, 27 ps, 1.4%. The modes nearest Γ also stand for the longer waves that the mesh misses, so their shares, and those of the lowest frequencies, depend on the mesh. The four-phonon rates are sampled at random, so the lifetime and share of a mode that is scattered mostly that way can be far off.", "It would be 20% higher without four-phonon scattering, the same with one isotope of each element, and 1% lower by relaxation times, which treat every collision as resisting the flow. Tunnelling between modes gives 34% of it, or 0.65 W/(m K), which is left out of the shares of the heat above. Our own correction for the longest sound waves, which phono3py's mesh samples poorly, gives 7% of the conductivity. In grains of 100 nm, whose walls scatter every phonon, it is 1.78 W/(m K), or 92% as much. Of the heat in those grains, tunnelling aside, half is carried below 84 cm⁻¹ and nine tenths below 338, and the lowest three branches carry 52%. With the bulk crystal's tunnelling, the conductivity within such a grain is 2.07 W/(m K) along a, 1.79 along b and 1.50 along c. Tunnelling isn't calculated again for the mean values without four-phonon scattering, with one isotope of each element and in grains, but is held at 0.65 W/(m K).", "By the fitted force constants, the lowest optical mode at Γ is 51 cm⁻¹, moving the atoms mostly along a, with 69% of its kinetic energy on Ba and 19% on Y; and the lowest mode of the waves that double the cell, at the zone-boundary point q = (0, 0, 1), is 40 cm⁻¹, moving the atoms mostly along a, with 99% of its kinetic energy on Ba. Under 40 cm⁻¹ the fit can be off by tens of cm⁻¹, and can hide a weak instability.", "At 600 K its phonons are strongly damped. Heat then also shifts their frequencies, which is left out, and can change the value by a third or more.", "A separate calculation of its harmonic spectrum, by frozen waves, found no imaginary mode at its own wavevectors.", "The remaining notes are on the crystal's structure and ground state.", "The crystal lies 9 meV per atom above another structure of this formula, one built by analogy with a form of BaY₂CoO₅, in space group Pnma."]}, "run_times": {"this_property": ["Drawing of randomly displaced supercells: 2 s on 4 vCPUs (Intel Xeon).", "r²SCAN+U single point, 70 runs (spin-polarised): from 13 s (54 atoms, 4 k-points) to 68 s (54 atoms, 6 k-points) on 16 vCPUs, summing to 36 min.", "PBEsol+U single point (18 atoms, 36 k-points, spin-polarised): 15 s on 4 vCPUs (AMD EPYC).", "PBEsol+U single point (18 atoms, 200 k-points, spin-polarised): 16 s on 16 vCPUs (AMD EPYC).", "PBEsol+U relaxation (18 atoms, 36 k-points, spin-polarised, 6 steps): 9 s on 16 vCPUs (AMD EPYC).", "PBEsol+U single point with band energies, 2 runs (18 atoms, 200 k-points, spin-polarised): 32 s (bands at 93 k-points) and 37 s (bands at 29 k-points) on 16 vCPUs (AMD EPYC).", "PBEsol+U DFPT permittivity and Born charges with their ground state (18 atoms, 72 k-points, 288-point k-mesh for the field's response in a reduced basis, spin-polarised): 4.1 min on 16 vCPUs (AMD EPYC).", "phono3py and FourPhonon, phonon Boltzmann transport with three-phonon scattering and randomly sampled four-phonon processes, after a fit of force constants to given forces (9 atoms, 1,170 three-phonon q-points): 3.8 min on 16 vCPUs (AMD EPYC).", "Together these used 12 vCPU-hours."]}}